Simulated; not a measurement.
{"material": "amorphous Be₀.₉Ti₀.₁O₀.₉₄N₀.₁ on GaN", "family": "amorphous insulators on GaN and silicon carbide", "design": {"channel": "GaN", "host": "Be", "guest": "Ti", "share": 0.1, "nitrogen": 0.1}, "what": "one periodic stack of amorphous Be₀.₉Ti₀.₁O₀.₉₄N₀.₁ and GaN(0001), with two interfaces", "formula": "Be63Ga120Ti7H18N128O74", "method": "Quenched from the melt with the learned potential PET-MAD, and partly relaxed in r²SCAN with the channel's inner planes held. The barriers use this stack's line-up, HSE06 edges for the channel, and dielectric-dependent PBE0 edges for the vibrating glass. The channel is two mirrored halves, whose backs are capped with hydrogen and face each other across a gap.", "check_against_measurements": {"summary": "Barriers for holes were compared with 18 photoemission values from three groups, mostly of simple oxides on GaN. A change of insulator within one group's values was 0.63 eV off, against 1.03 eV for predicting no change, but among the metal oxides alone it was hardly better than predicting no change. Barriers for electrons failed the same check (1.6 eV off, no better than no change), and oxynitrides, the interface's own dipole and the other properties are unchecked.", "properties": {"barrier for holes": {"bar": "missed, with an error in a change of 0.63 eV, where 0.5 was allowed and predicting no change gives 1.03", "least_change_taken_as_resolved": "0.65 eV"}}, "failed": {"barrier for electrons": "an error in a change of 1.63 eV, against a bar of 0.50 and 1.60 for predicting no change"}}, "known_limit": "Against 12 measured cases on GaN and SiC, ten of this method's conduction edges were within about 0.8 eV, as often high as low. MgO's was about 3 eV too low, and that of an oxide of Al and Ti 1.5 eV too high. So a change in the barrier for electrons between insulators was no better than predicting none.", "caveats": ["By our own rule, a cell is partly crystallised if its cations' strongest Bragg peak is over half a perfect crystal's. Glassy ones have 0.15 to 0.4 of it, and some lie between.", "The hybrid's gaps of these glasses can miss those of real films by about 2 eV either way. Silica's is 9.9 eV against a measured 8.9 (Afanas'ev and Stesmans, 2000), and MgO's barriers on GaN are 2.3 eV for holes and 0.1 for electrons, against a measured 1.2 and 2.8 (Supardan and colleagues, 2019)."], "quench_ps": 14.7, "partly_crystallised": false, "strongest_bragg_peak_of_the_cations": 0.118, "barriers_ev": {"electrons": 2.295, "holes": 0.672}, "r2scan_gap_at_one_k_point_ev": 1.782, "largest_force_left_ev_angstrom": 0.126, "structure_from_learned_potential": {"lattice_angstrom": [[9.567, 5.524, 0.0], [-9.567, 5.524, 0.0], [0.0, 0.0, 44.337]], "sites_fractional": [["Ga", 0.008, 0.5071, 0.6316], ["Ga", 0.1698, 0.8329, 0.6302], ["Ga", 0.014, 0.0017, 0.6365], ["Ga", 0.1713, 0.3341, 0.6351], ["Ga", 0.3339, 0.6671, 0.636], ["Ga", 0.3446, 0.1633, 0.6313], ["Ga", 0.5019, 0.4934, 0.6312], ["Ga", 0.6697, 0.8299, 0.6365], ["Ga", 0.5056, 0.9957, 0.6325], ["Ga", 0.6764, 0.3353, 0.6288], ["Ga", 0.8406, 0.6684, 0.632], ["Ga", 0.8402, 0.1682, 0.6267], ["N", 0.1738, 0.668, 0.6171], ["N", 0.3406, 0.9968, 0.6172], ["N", 0.1765, 0.1695, 0.6201], ["N", 0.3366, 0.5016, 0.62], ["N", 0.5042, 0.8286, 0.6197], ["N", 0.5067, 0.3312, 0.6159], ["N", 0.6694, 0.666, 0.6197], ["N", 0.8408, 0.999, 0.621], ["N", 0.6716, 0.1644, 0.6174], ["N", 0.8409, 0.5035, 0.6171], ["N", 0.0038, 0.8356, 0.6172], ["N", 0.005, 0.336, 0.618], ["Ga", 0.1683, 0.6672, 0.5738], ["Ga", 0.3342, 0.9995, 0.5736], ["Ga", 0.1675, 0.1669, 0.5753], ["Ga", 0.3332, 0.5007, 0.5752], ["Ga", 0.5, 0.8315, 0.5752], ["Ga", 0.5, 0.333, 0.573], ["Ga", 0.667, 0.6669, 0.5749], ["Ga", 0.8343, 0.9976, 0.5748], ["Ga", 0.666, 0.1658, 0.573], ["Ga", 0.835, 0.5015, 0.5734], ["Ga", 0.0005, 0.834, 0.574], ["Ga", 0.0021, 0.3351, 0.5736], ["N", 0.0, 0.5, 0.5598], ["N", 0.1667, 0.8333, 0.5598], ["N", 0.0, 0.0, 0.5598], ["N", 0.1667, 0.3333, 0.5598], ["N", 0.3333, 0.6667, 0.5598], ["N", 0.3333, 0.1667, 0.5598], ["N", 0.5, 0.5, 0.5598], ["N", 0.6667, 0.8333, 0.5598], ["N", 0.5, 0.0, 0.5598], ["N", 0.6667, 0.3333, 0.5598], ["N", 0.8333, 0.6667, 0.5598], ["N", 0.8333, 0.1667, 0.5598], ["Ga", 0.0, 0.5, 0.5157], ["Ga", 0.1667, 0.8333, 0.5157], ["Ga", 0.0, 0.0, 0.5157], ["Ga", 0.1667, 0.3333, 0.5157], ["Ga", 0.3333, 0.6667, 0.5157], ["Ga", 0.3333, 0.1667, 0.5157], ["Ga", 0.5, 0.5, 0.5157], ["Ga", 0.6667, 0.8333, 0.5157], ["Ga", 0.5, 0.0, 0.5157], ["Ga", 0.6667, 0.3333, 0.5157], ["Ga", 0.8333, 0.6667, 0.5157], ["Ga", 0.8333, 0.1667, 0.5157], ["N", 0.1667, 0.6667, 0.5012], ["N", 0.3333, 1.0, 0.5012], ["N", 0.1667, 0.1667, 0.5012], ["N", 0.3333, 0.5, 0.5012], ["N", 0.5, 0.8333, 0.5012], ["N", 0.5, 0.3333, 0.5012], ["N", 0.6667, 0.6667, 0.5012], ["N", 0.8333, 1.0, 0.5012], ["N", 0.6667, 0.1667, 0.5012], ["N", 0.8333, 0.5, 0.5012], ["N", 0.0, 0.8333, 0.5012], ["N", 1.0, 0.3333, 0.5012], ["Ga", 0.1667, 0.6667, 0.4571], ["Ga", 0.3333, 1.0, 0.4571], ["Ga", 0.1667, 0.1667, 0.4571], ["Ga", 0.3333, 0.5, 0.4571], ["Ga", 0.5, 0.8333, 0.4571], ["Ga", 0.5, 0.3333, 0.4571], ["Ga", 0.6667, 0.6667, 0.4571], ["Ga", 0.8333, 1.0, 0.4571], ["Ga", 0.6667, 0.1667, 0.4571], ["Ga", 0.8333, 0.5, 0.4571], ["Ga", 0.0, 0.8333, 0.4571], ["Ga", 1.0, 0.3333, 0.4571], ["N", 0.0, 0.5, 0.4427], ["N", 0.1667, 0.8333, 0.4427], ["N", 0.0, 0.0, 0.4427], ["N", 0.1667, 0.3333, 0.4427], ["N", 0.3333, 0.6667, 0.4427], ["N", 0.3333, 0.1667, 0.4427], ["N", 0.5, 0.5, 0.4427], ["N", 0.6667, 0.8333, 0.4427], ["N", 0.5, 0.0, 0.4427], ["N", 0.6667, 0.3333, 0.4427], ["N", 0.8333, 0.6667, 0.4427], ["N", 0.8333, 0.1667, 0.4427], ["Ga", 0.0, 0.5, 0.3985], ["Ga", 0.1667, 0.8333, 0.3985], ["Ga", 0.0, 0.0, 0.3985], ["Ga", 0.1667, 0.3333, 0.3985], ["Ga", 0.3333, 0.6667, 0.3985], ["Ga", 0.3333, 0.1667, 0.3985], ["Ga", 0.5, 0.5, 0.3985], ["Ga", 0.6667, 0.8333, 0.3985], ["Ga", 0.5, 0.0, 0.3985], ["Ga", 0.6667, 0.3333, 0.3985], ["Ga", 0.8333, 0.6667, 0.3985], ["Ga", 0.8333, 0.1667, 0.3985], ["N", 0.1667, 0.6667, 0.3841], ["N", 0.3333, 1.0, 0.3841], ["N", 0.1667, 0.1667, 0.3841], ["N", 0.3333, 0.5, 0.3841], ["N", 0.5, 0.8333, 0.3841], ["N", 0.5, 0.3333, 0.3841], ["N", 0.6667, 0.6667, 0.3841], ["N", 0.8333, 1.0, 0.3841], ["N", 0.6667, 0.1667, 0.3841], ["N", 0.8333, 0.5, 0.3841], ["N", 0.0, 0.8333, 0.3841], ["N", 1.0, 0.3333, 0.3841], ["H", 0.3333, 1.0, 0.3611], ["H", 0.1667, 0.1667, 0.3611], ["H", 0.3333, 0.5, 0.3611], ["H", 0.5, 0.8333, 0.3611], ["H", 0.6667, 0.6667, 0.3611], ["H", 0.6667, 0.1667, 0.3611], ["H", 0.8333, 0.5, 0.3611], ["H", 0.0, 0.8333, 0.3611], ["H", 1.0, 0.3333, 0.3611], ["Ga", 0.9993, 0.4989, 0.9966], ["Ga", 0.1563, 0.8312, 0.0022], ["Ga", 0.9948, 0.9992, 0.0017], ["Ga", 0.1594, 0.3295, 0.9995], ["Ga", 0.3279, 0.6602, 0.9977], ["Ga", 0.3349, 0.1694, 1.0], ["Ga", 0.4976, 0.4962, 0.9993], ["Ga", 0.6569, 0.8232, 0.0016], ["Ga", 0.4915, 0.9924, 0.0033], ["Ga", 0.6658, 0.3332, 0.0014], ["Ga", 0.8311, 0.6712, 0.9997], ["Ga", 0.8291, 0.1662, 0.0006], ["N", 0.1646, 0.6665, 0.0131], ["N", 0.3266, 0.9992, 0.0151], ["N", 0.1656, 0.1659, 0.0137], ["N", 0.3296, 0.4946, 0.0133], ["N", 0.4922, 0.8257, 0.0152], ["N", 0.4991, 0.332, 0.0152], ["N", 0.6618, 0.6593, 0.0155], ["N", 0.8249, 0.9956, 0.0142], ["N", 0.6606, 0.1625, 0.0145], ["N", 0.835, 0.5035, 0.0126], ["N", 0.9937, 0.8339, 0.0163], ["N", 0.9956, 0.3329, 0.0148], ["Ga", 0.1667, 0.6659, 0.0578], ["Ga", 0.3321, 0.0002, 0.0591], ["Ga", 0.1671, 0.1672, 0.0584], ["Ga", 0.3333, 0.4995, 0.0578], ["Ga", 0.4985, 0.8312, 0.059], ["Ga", 0.4999, 0.3335, 0.0589], ["Ga", 0.6662, 0.665, 0.0589], ["Ga", 0.832, 0.9995, 0.0586], ["Ga", 0.6665, 0.1664, 0.0589], ["Ga", 0.835, 0.5013, 0.0577], ["Ga", 0.999, 0.8332, 0.0595], ["Ga", 0.9999, 0.3341, 0.0584], ["N", 0.0, 0.5, 0.073], ["N", 0.1667, 0.8333, 0.073], ["N", 0.0, 0.0, 0.073], ["N", 0.1667, 0.3333, 0.073], ["N", 0.3333, 0.6667, 0.073], ["N", 0.3333, 0.1667, 0.073], ["N", 0.5, 0.5, 0.073], ["N", 0.6667, 0.8333, 0.073], ["N", 0.5, 0.0, 0.073], ["N", 0.6667, 0.3333, 0.073], ["N", 0.8333, 0.6667, 0.073], ["N", 0.8333, 0.1667, 0.073], ["Ga", 0.0, 0.5, 0.1172], ["Ga", 0.1667, 0.8333, 0.1172], ["Ga", 0.0, 0.0, 0.1172], ["Ga", 0.1667, 0.3333, 0.1172], ["Ga", 0.3333, 0.6667, 0.1172], ["Ga", 0.3333, 0.1667, 0.1172], ["Ga", 0.5, 0.5, 0.1172], ["Ga", 0.6667, 0.8333, 0.1172], ["Ga", 0.5, 0.0, 0.1172], ["Ga", 0.6667, 0.3333, 0.1172], ["Ga", 0.8333, 0.6667, 0.1172], ["Ga", 0.8333, 0.1667, 0.1172], ["N", 0.1667, 0.6667, 0.1316], ["N", 0.3333, 1.0, 0.1316], ["N", 0.1667, 0.1667, 0.1316], ["N", 0.3333, 0.5, 0.1316], ["N", 0.5, 0.8333, 0.1316], ["N", 0.5, 0.3333, 0.1316], ["N", 0.6667, 0.6667, 0.1316], ["N", 0.8333, 1.0, 0.1316], ["N", 0.6667, 0.1667, 0.1316], ["N", 0.8333, 0.5, 0.1316], ["N", 0.0, 0.8333, 0.1316], ["N", 1.0, 0.3333, 0.1316], ["Ga", 0.1667, 0.6667, 0.1757], ["Ga", 0.3333, 1.0, 0.1757], ["Ga", 0.1667, 0.1667, 0.1757], ["Ga", 0.3333, 0.5, 0.1757], ["Ga", 0.5, 0.8333, 0.1757], ["Ga", 0.5, 0.3333, 0.1757], ["Ga", 0.6667, 0.6667, 0.1757], ["Ga", 0.8333, 1.0, 0.1757], ["Ga", 0.6667, 0.1667, 0.1757], ["Ga", 0.8333, 0.5, 0.1757], ["Ga", 0.0, 0.8333, 0.1757], ["Ga", 1.0, 0.3333, 0.1757], ["N", 0.0, 0.5, 0.1902], ["N", 0.1667, 0.8333, 0.1902], ["N", 0.0, 0.0, 0.1902], ["N", 0.1667, 0.3333, 0.1902], ["N", 0.3333, 0.6667, 0.1902], ["N", 0.3333, 0.1667, 0.1902], ["N", 0.5, 0.5, 0.1902], ["N", 0.6667, 0.8333, 0.1902], ["N", 0.5, 0.0, 0.1902], ["N", 0.6667, 0.3333, 0.1902], ["N", 0.8333, 0.6667, 0.1902], ["N", 0.8333, 0.1667, 0.1902], ["Ga", 0.0, 0.5, 0.2343], ["Ga", 0.1667, 0.8333, 0.2343], ["Ga", 0.0, 0.0, 0.2343], ["Ga", 0.1667, 0.3333, 0.2343], ["Ga", 0.3333, 0.6667, 0.2343], ["Ga", 0.3333, 0.1667, 0.2343], ["Ga", 0.5, 0.5, 0.2343], ["Ga", 0.6667, 0.8333, 0.2343], ["Ga", 0.5, 0.0, 0.2343], ["Ga", 0.6667, 0.3333, 0.2343], ["Ga", 0.8333, 0.6667, 0.2343], ["Ga", 0.8333, 0.1667, 0.2343], ["N", 0.1667, 0.6667, 0.2488], ["N", 0.3333, 1.0, 0.2488], ["N", 0.1667, 0.1667, 0.2488], ["N", 0.3333, 0.5, 0.2488], ["N", 0.5, 0.8333, 0.2488], ["N", 0.5, 0.3333, 0.2488], ["N", 0.6667, 0.6667, 0.2488], ["N", 0.8333, 1.0, 0.2488], ["N", 0.6667, 0.1667, 0.2488], ["N", 0.8333, 0.5, 0.2488], ["N", 0.0, 0.8333, 0.2488], ["N", 1.0, 0.3333, 0.2488], ["H", 0.3333, 1.0, 0.2718], ["H", 0.1667, 0.1667, 0.2718], ["H", 0.3333, 0.5, 0.2718], ["H", 0.5, 0.8333, 0.2718], ["H", 0.6667, 0.6667, 0.2718], ["H", 0.6667, 0.1667, 0.2718], ["H", 0.8333, 0.5, 0.2718], ["H", 0.0, 0.8333, 0.2718], ["H", 1.0, 0.3333, 0.2718], ["Be", 0.9904, 0.4827, 0.9203], ["Ti", 0.5454, 0.3524, 0.9354], ["O", 0.5077, 0.1339, 0.7224], ["Be", 0.1605, 0.4567, 0.8773], ["Be", 0.472, 0.9553, 0.7809], ["O", 0.1322, 0.3364, 0.6747], ["Be", 0.639, 0.9594, 0.6905], ["Be", 0.754, 0.8166, 0.7867], ["N", 0.165, 0.0768, 0.8608], ["Be", 0.1218, 0.9051, 0.8442], ["O", 0.965, 0.4914, 0.7602], ["Be", 0.169, 0.2266, 0.8751], ["O", 0.6051, 0.1189, 0.924], ["O", 0.644, 0.6111, 0.7086], ["Be", 0.8246, 0.4285, 0.7453], ["Be", 0.3643, 0.0384, 0.7368], ["Ti", 0.756, 0.1522, 0.8886], ["O", 0.9712, 0.878, 0.8262], ["Be", 0.5231, 0.3149, 0.675], ["O", 0.4596, 0.2293, 0.8941], ["O", 0.1742, 0.8324, 0.6714], ["N", 0.9542, 0.5861, 0.899], ["O", 0.1922, 0.9234, 0.813], ["Be", 0.5849, 0.7426, 0.8411], ["O", 0.1156, 0.7904, 0.8675], ["Be", 0.9661, 0.3809, 0.7843], ["O", 0.4297, 0.6222, 0.8346], ["O", 0.0046, 0.1534, 0.7199], ["Be", 0.4889, 0.0966, 0.6887], ["Be", 0.3747, 0.4558, 0.8427], ["Be", 0.7172, 0.6272, 0.8926], ["O", 0.1246, 0.3161, 0.9578], ["O", 0.7287, 0.0406, 0.7179], ["O", 0.8984, 0.4271, 0.814], ["Be", 0.0056, 0.7483, 0.896], ["Be", 0.6906, 0.9522, 0.7491], ["Ti", 0.2799, 0.6299, 0.7199], ["Be", 0.493, 0.6475, 0.7541], ["Be", 0.1801, 0.8528, 0.7421], ["O", 0.8831, 0.2191, 0.7791], ["O", 0.8522, 0.6787, 0.6734], ["Be", 0.6501, 0.5607, 0.7826], ["Be", 0.8968, 0.7786, 0.7504], ["O", 0.3464, 0.6346, 0.76], ["Be", 0.6827, 0.5005, 0.843], ["Be", 0.6851, 0.8628, 0.9001], ["O", 0.609, 0.7622, 0.9622], ["Be", 0.6889, 0.7702, 0.7124], ["O", 0.6745, 0.4814, 0.9092], ["N", 0.1694, 0.7059, 0.7246], ["O", 0.0526, 0.1424, 0.805], ["Be", 0.0358, 0.4012, 0.688], ["O", 0.7721, 0.7001, 0.7716], ["Be", 0.1663, 0.2976, 0.7955], ["Be", 0.4651, 0.3304, 0.8229], ["O", 0.2386, 0.3784, 0.865], ["O", 0.3018, 0.6758, 0.6772], ["O", 0.8425, 0.7357, 0.9603], ["O", 0.6712, 0.3262, 0.9593], ["Be", 0.2628, 0.8475, 0.8833], ["Be", 0.9803, 0.0125, 0.7086], ["O", 0.1175, 0.4447, 0.722], ["Be", 0.5297, 0.0827, 0.8336], ["Be", 0.9185, 0.1041, 0.7855], ["Be", 0.758, 0.5782, 0.6995], ["O", 0.4485, 0.1866, 0.8394], ["O", 0.2267, 0.9867, 0.7206], ["Ti", 0.3432, 0.7342, 0.8317], ["Be", 0.1516, 0.6915, 0.6857], ["O", 0.0336, 0.5029, 0.9564], ["Be", 0.8128, 0.3886, 0.6905], ["O", 0.8586, 0.2328, 0.8575], ["O", 0.5979, 0.7882, 0.7386], ["O", 0.6726, 0.2046, 0.8158], ["Be", 0.7401, 0.2434, 0.9417], ["Be", 0.8007, 0.3147, 0.8389], ["Be", 0.3354, 0.1395, 0.8655], ["Be", 0.0537, 0.849, 0.7959], ["O", 0.0873, 0.159, 0.9053], ["N", 0.1979, 0.6803, 0.8036], ["O", 0.4382, 0.9413, 0.963], ["N", 0.4404, 0.9183, 0.8159], ["O", 0.339, 0.9347, 0.7634], ["N", 0.0377, 0.978, 0.6775], ["Be", 0.4738, 0.7291, 0.9434], ["O", 0.5121, 0.4636, 0.958], ["Be", 0.0798, 0.0193, 0.8939], ["Be", 0.5496, 0.3139, 0.8659], ["O", 0.4809, 0.4261, 0.6705], ["Be", 0.7253, 0.3594, 0.798], ["Be", 0.7979, 0.4493, 0.8939], ["O", 0.6689, 0.8438, 0.6783], ["Be", 0.8185, 0.7701, 0.8364], ["O", 0.5436, 0.0077, 0.6738], ["O", 0.806, 0.961, 0.7733], ["O", 0.5133, 0.4304, 0.8523], ["Be", 0.4968, 0.5155, 0.6984], ["Be", 0.0467, 0.6472, 0.753], ["Be", 0.0738, 0.5223, 0.8205], ["O", 0.8714, 0.8484, 0.7198], ["Ti", 0.1878, 0.3312, 0.7196], ["O", 0.8267, 0.3267, 0.9122], ["N", 0.3263, 0.9702, 0.9068], ["O", 0.7178, 0.3829, 0.8608], ["O", 0.3248, 0.6245, 0.956], ["O", 0.6995, 0.7698, 0.8188], ["O", 0.5299, 0.8479, 0.9177], ["O", 0.7708, 0.6494, 0.8591], ["O", 0.1214, 0.4621, 0.91], ["Be", 0.8717, 0.1676, 0.7127], ["Be", 0.2745, 0.8604, 0.7987], ["O", 0.8754, 0.2884, 0.6941], ["O", 0.9861, 0.0138, 0.9589], ["Be", 0.6207, 0.1617, 0.7453], ["O", 0.8095, 0.0377, 0.9075], ["O", 0.0106, 0.878, 0.9105], ["O", 0.8293, 0.1777, 0.9587], ["O", 0.1266, 0.4258, 0.7966], ["Ti", 0.9805, 0.1538, 0.9385], ["Be", 0.9861, 0.8606, 0.9461], ["O", 0.339, 0.3529, 0.8105], ["Be", 0.0558, 0.6185, 0.8711], ["O", 0.1184, 0.5402, 0.8546], ["Be", 0.5332, 0.9685, 0.9352], ["Be", 0.9189, 0.823, 0.6875], ["O", 0.369, 0.1713, 0.9575], ["O", 0.3633, 0.4901, 0.7131], ["Be", 0.1675, 0.9528, 0.6886], ["Ti", 0.306, 0.9859, 0.9458], ["O", 0.5651, 0.0567, 0.8706], ["O", 0.4085, 0.1592, 0.6708], ["O", 0.0228, 0.5289, 0.6731], ["O", 0.8022, 0.4833, 0.7155], ["O", 0.6157, 0.0412, 0.7662], ["O", 0.129, 0.8668, 0.9613], ["O", 0.7057, 0.3024, 0.7629], ["O", 0.7056, 0.7383, 0.9107], ["Be", 0.1659, 0.4855, 0.944], ["Be", 0.7138, 0.7312, 0.9449], ["Be", 0.4891, 0.0971, 0.8982], ["Be", 0.7292, 0.1658, 0.7866], ["Be", 0.2263, 0.5764, 0.7834], ["O", 0.2336, 0.3157, 0.7598], ["O", 0.511, 0.5303, 0.7689], ["O", 0.3488, 0.786, 0.8722], ["O", 0.6191, 0.843, 0.8676], ["Be", 0.0682, 0.0513, 0.8283], ["N", 0.0369, 0.7872, 0.7626], ["Be", 0.3728, 0.4059, 0.7771], ["O", 0.6752, 0.3431, 0.6706], ["O", 0.648, 0.4472, 0.8062], ["Be", 0.506, 0.8726, 0.8809]]}, "structure_after_r2scan": {"lattice_angstrom": [[9.567, 5.524, 0.0], [-9.567, 5.524, 0.0], [0.0, 0.0, 44.337]], "sites_fractional": [["Ga", 0.0072, 0.507, 0.6317], ["Ga", 0.1683, 0.8324, 0.6303], ["Ga", 0.0119, 0.0007, 0.6368], ["Ga", 0.1693, 0.3339, 0.6353], ["Ga", 0.3327, 0.6675, 0.6364], ["Ga", 0.3418, 0.1626, 0.6315], ["Ga", 0.5002, 0.4935, 0.6314], ["Ga", 0.6682, 0.8307, 0.6366], ["Ga", 0.5036, 0.9955, 0.6328], ["Ga", 0.6745, 0.3344, 0.6288], ["Ga", 0.8389, 0.6679, 0.6323], ["Ga", 0.8392, 0.1689, 0.6278], ["N", 0.1731, 0.6682, 0.6171], ["N", 0.3392, 0.9969, 0.6172], ["N", 0.1746, 0.1693, 0.62], ["N", 0.335, 0.5017, 0.6201], ["N", 0.5029, 0.8289, 0.6197], ["N", 0.5048, 0.3307, 0.616], ["N", 0.668, 0.6659, 0.6198], ["N", 0.8395, 0.9995, 0.621], ["N", 0.6702, 0.1638, 0.6175], ["N", 0.8395, 0.503, 0.6172], ["N", 0.0021, 0.8346, 0.6173], ["N", 0.0037, 0.3361, 0.618], ["Ga", 0.1684, 0.6673, 0.574], ["Ga", 0.3341, 0.9996, 0.5738], ["Ga", 0.1674, 0.167, 0.5754], ["Ga", 0.333, 0.5009, 0.5755], ["Ga", 0.4997, 0.8315, 0.5754], ["Ga", 0.4998, 0.3329, 0.5732], ["Ga", 0.6668, 0.667, 0.5751], ["Ga", 0.8342, 0.9979, 0.5752], ["Ga", 0.666, 0.1657, 0.5733], ["Ga", 0.8349, 0.5016, 0.5737], ["Ga", 0.0002, 0.8339, 0.5742], ["Ga", 0.0018, 0.335, 0.5739], ["N", 0.0, 0.5, 0.5598], ["N", 0.1667, 0.8333, 0.5598], ["N", 0.0, 0.0, 0.5598], ["N", 0.1667, 0.3333, 0.5598], ["N", 0.3333, 0.6667, 0.5598], ["N", 0.3333, 0.1667, 0.5598], ["N", 0.5, 0.5, 0.5598], ["N", 0.6667, 0.8333, 0.5598], ["N", 0.5, 0.0, 0.5598], ["N", 0.6667, 0.3333, 0.5598], ["N", 0.8333, 0.6667, 0.5598], ["N", 0.8333, 0.1667, 0.5598], ["Ga", 0.0, 0.5, 0.5157], ["Ga", 0.1667, 0.8333, 0.5157], ["Ga", 0.0, 0.0, 0.5157], ["Ga", 0.1667, 0.3333, 0.5157], ["Ga", 0.3333, 0.6667, 0.5157], ["Ga", 0.3333, 0.1667, 0.5157], ["Ga", 0.5, 0.5, 0.5157], ["Ga", 0.6667, 0.8333, 0.5157], ["Ga", 0.5, 0.0, 0.5157], ["Ga", 0.6667, 0.3333, 0.5157], ["Ga", 0.8333, 0.6667, 0.5157], ["Ga", 0.8333, 0.1667, 0.5157], ["N", 0.1667, 0.6667, 0.5012], ["N", 0.3333, 1.0, 0.5012], ["N", 0.1667, 0.1667, 0.5012], ["N", 0.3333, 0.5, 0.5012], ["N", 0.5, 0.8333, 0.5012], ["N", 0.5, 0.3333, 0.5012], ["N", 0.6667, 0.6667, 0.5012], ["N", 0.8333, 1.0, 0.5012], ["N", 0.6667, 0.1667, 0.5012], ["N", 0.8333, 0.5, 0.5012], ["N", 0.0, 0.8333, 0.5012], ["N", 1.0, 0.3333, 0.5012], ["Ga", 0.1667, 0.6667, 0.4571], ["Ga", 0.3333, 1.0, 0.4571], ["Ga", 0.1667, 0.1667, 0.4571], ["Ga", 0.3333, 0.5, 0.4571], ["Ga", 0.5, 0.8333, 0.4571], ["Ga", 0.5, 0.3333, 0.4571], ["Ga", 0.6667, 0.6667, 0.4571], ["Ga", 0.8333, 1.0, 0.4571], ["Ga", 0.6667, 0.1667, 0.4571], ["Ga", 0.8333, 0.5, 0.4571], ["Ga", 0.0, 0.8333, 0.4571], ["Ga", 1.0, 0.3333, 0.4571], ["N", 0.0, 0.5, 0.4427], ["N", 0.1667, 0.8333, 0.4427], ["N", 0.0, 0.0, 0.4427], ["N", 0.1667, 0.3333, 0.4427], ["N", 0.3333, 0.6667, 0.4427], ["N", 0.3333, 0.1667, 0.4427], ["N", 0.5, 0.5, 0.4427], ["N", 0.6667, 0.8333, 0.4427], ["N", 0.5, 0.0, 0.4427], ["N", 0.6667, 0.3333, 0.4427], ["N", 0.8333, 0.6667, 0.4427], ["N", 0.8333, 0.1667, 0.4427], ["Ga", 0.0, 0.5, 0.3985], ["Ga", 0.1667, 0.8333, 0.3985], ["Ga", 0.0, 0.0, 0.3985], ["Ga", 0.1667, 0.3333, 0.3985], ["Ga", 0.3333, 0.6667, 0.3985], ["Ga", 0.3333, 0.1667, 0.3985], ["Ga", 0.5, 0.5, 0.3985], ["Ga", 0.6667, 0.8333, 0.3985], ["Ga", 0.5, 0.0, 0.3985], ["Ga", 0.6667, 0.3333, 0.3985], ["Ga", 0.8333, 0.6667, 0.3985], ["Ga", 0.8333, 0.1667, 0.3985], ["N", 0.1667, 0.6667, 0.3841], ["N", 0.3333, 1.0, 0.3841], ["N", 0.1667, 0.1667, 0.3841], ["N", 0.3333, 0.5, 0.3841], ["N", 0.5, 0.8333, 0.3841], ["N", 0.5, 0.3333, 0.3841], ["N", 0.6667, 0.6667, 0.3841], ["N", 0.8333, 1.0, 0.3841], ["N", 0.6667, 0.1667, 0.3841], ["N", 0.8333, 0.5, 0.3841], ["N", 0.0, 0.8333, 0.3841], ["N", 1.0, 0.3333, 0.3841], ["H", 0.3333, 1.0, 0.3611], ["H", 0.1667, 0.1667, 0.3611], ["H", 0.3333, 0.5, 0.3611], ["H", 0.5, 0.8333, 0.3611], ["H", 0.6667, 0.6667, 0.3611], ["H", 0.6667, 0.1667, 0.3611], ["H", 0.8333, 0.5, 0.3611], ["H", 0.0, 0.8333, 0.3611], ["H", 1.0, 0.3333, 0.3611], ["Ga", 0.9997, 0.5014, 0.9966], ["Ga", 0.1561, 0.8335, 0.0019], ["Ga", 0.9949, 0.0018, 0.0014], ["Ga", 0.1598, 0.3322, 0.9994], ["Ga", 0.3284, 0.6632, 0.9975], ["Ga", 0.3355, 0.1724, 0.0001], ["Ga", 0.4978, 0.4989, 0.9993], ["Ga", 0.6575, 0.8264, 0.0016], ["Ga", 0.4914, 0.9946, 0.0032], ["Ga", 0.6659, 0.336, 0.0013], ["Ga", 0.8309, 0.6736, 0.9992], ["Ga", 0.8295, 0.1694, 0.0003], ["N", 0.1652, 0.6692, 0.0132], ["N", 0.3265, 0.0012, 0.0151], ["N", 0.1657, 0.1682, 0.0137], ["N", 0.3298, 0.4973, 0.0134], ["N", 0.4923, 0.828, 0.0153], ["N", 0.4997, 0.3348, 0.0152], ["N", 0.662, 0.6621, 0.0154], ["N", 0.8256, 0.9988, 0.0142], ["N", 0.6606, 0.1649, 0.0145], ["N", 0.8353, 0.506, 0.0127], ["N", 0.9935, 0.8362, 0.0162], ["N", 0.996, 0.3352, 0.0149], ["Ga", 0.1668, 0.6663, 0.0576], ["Ga", 0.332, 0.0004, 0.0589], ["Ga", 0.167, 0.1674, 0.0582], ["Ga", 0.3331, 0.4997, 0.0577], ["Ga", 0.4984, 0.8315, 0.0589], ["Ga", 0.5, 0.3339, 0.0588], ["Ga", 0.6663, 0.6653, 0.0587], ["Ga", 0.832, 0.9998, 0.0584], ["Ga", 0.6664, 0.1666, 0.0587], ["Ga", 0.8351, 0.5018, 0.0575], ["Ga", 0.9988, 0.8334, 0.0593], ["Ga", 0.9999, 0.3343, 0.0583], ["N", 0.0, 0.5, 0.073], ["N", 0.1667, 0.8333, 0.073], ["N", 0.0, 0.0, 0.073], ["N", 0.1667, 0.3333, 0.073], ["N", 0.3333, 0.6667, 0.073], ["N", 0.3333, 0.1667, 0.073], ["N", 0.5, 0.5, 0.073], ["N", 0.6667, 0.8333, 0.073], ["N", 0.5, 0.0, 0.073], ["N", 0.6667, 0.3333, 0.073], ["N", 0.8333, 0.6667, 0.073], ["N", 0.8333, 0.1667, 0.073], ["Ga", 0.0, 0.5, 0.1172], ["Ga", 0.1667, 0.8333, 0.1172], ["Ga", 0.0, 0.0, 0.1172], ["Ga", 0.1667, 0.3333, 0.1172], ["Ga", 0.3333, 0.6667, 0.1172], ["Ga", 0.3333, 0.1667, 0.1172], ["Ga", 0.5, 0.5, 0.1172], ["Ga", 0.6667, 0.8333, 0.1172], ["Ga", 0.5, 0.0, 0.1172], ["Ga", 0.6667, 0.3333, 0.1172], ["Ga", 0.8333, 0.6667, 0.1172], ["Ga", 0.8333, 0.1667, 0.1172], ["N", 0.1667, 0.6667, 0.1316], ["N", 0.3333, 1.0, 0.1316], ["N", 0.1667, 0.1667, 0.1316], ["N", 0.3333, 0.5, 0.1316], ["N", 0.5, 0.8333, 0.1316], ["N", 0.5, 0.3333, 0.1316], ["N", 0.6667, 0.6667, 0.1316], ["N", 0.8333, 1.0, 0.1316], ["N", 0.6667, 0.1667, 0.1316], ["N", 0.8333, 0.5, 0.1316], ["N", 0.0, 0.8333, 0.1316], ["N", 1.0, 0.3333, 0.1316], ["Ga", 0.1667, 0.6667, 0.1757], ["Ga", 0.3333, 1.0, 0.1757], ["Ga", 0.1667, 0.1667, 0.1757], ["Ga", 0.3333, 0.5, 0.1757], ["Ga", 0.5, 0.8333, 0.1757], ["Ga", 0.5, 0.3333, 0.1757], ["Ga", 0.6667, 0.6667, 0.1757], ["Ga", 0.8333, 1.0, 0.1757], ["Ga", 0.6667, 0.1667, 0.1757], ["Ga", 0.8333, 0.5, 0.1757], ["Ga", 0.0, 0.8333, 0.1757], ["Ga", 1.0, 0.3333, 0.1757], ["N", 0.0, 0.5, 0.1902], ["N", 0.1667, 0.8333, 0.1902], ["N", 0.0, 0.0, 0.1902], ["N", 0.1667, 0.3333, 0.1902], ["N", 0.3333, 0.6667, 0.1902], ["N", 0.3333, 0.1667, 0.1902], ["N", 0.5, 0.5, 0.1902], ["N", 0.6667, 0.8333, 0.1902], ["N", 0.5, 0.0, 0.1902], ["N", 0.6667, 0.3333, 0.1902], ["N", 0.8333, 0.6667, 0.1902], ["N", 0.8333, 0.1667, 0.1902], ["Ga", 0.0, 0.5, 0.2343], ["Ga", 0.1667, 0.8333, 0.2343], ["Ga", 0.0, 0.0, 0.2343], ["Ga", 0.1667, 0.3333, 0.2343], ["Ga", 0.3333, 0.6667, 0.2343], ["Ga", 0.3333, 0.1667, 0.2343], ["Ga", 0.5, 0.5, 0.2343], ["Ga", 0.6667, 0.8333, 0.2343], ["Ga", 0.5, 0.0, 0.2343], ["Ga", 0.6667, 0.3333, 0.2343], ["Ga", 0.8333, 0.6667, 0.2343], ["Ga", 0.8333, 0.1667, 0.2343], ["N", 0.1667, 0.6667, 0.2488], ["N", 0.3333, 1.0, 0.2488], ["N", 0.1667, 0.1667, 0.2488], ["N", 0.3333, 0.5, 0.2488], ["N", 0.5, 0.8333, 0.2488], ["N", 0.5, 0.3333, 0.2488], ["N", 0.6667, 0.6667, 0.2488], ["N", 0.8333, 1.0, 0.2488], ["N", 0.6667, 0.1667, 0.2488], ["N", 0.8333, 0.5, 0.2488], ["N", 0.0, 0.8333, 0.2488], ["N", 1.0, 0.3333, 0.2488], ["H", 0.3333, 1.0, 0.2718], ["H", 0.1667, 0.1667, 0.2718], ["H", 0.3333, 0.5, 0.2718], ["H", 0.5, 0.8333, 0.2718], ["H", 0.6667, 0.6667, 0.2718], ["H", 0.6667, 0.1667, 0.2718], ["H", 0.8333, 0.5, 0.2718], ["H", 0.0, 0.8333, 0.2718], ["H", 1.0, 0.3333, 0.2718], ["Be", 0.9913, 0.4899, 0.9202], ["Ti", 0.5482, 0.3616, 0.9352], ["O", 0.5037, 0.1333, 0.7228], ["Be", 0.1622, 0.4646, 0.8773], ["Be", 0.4691, 0.9581, 0.7818], ["O", 0.1292, 0.3367, 0.6747], ["Be", 0.6341, 0.9597, 0.6911], ["Be", 0.7538, 0.8232, 0.7872], ["N", 0.1643, 0.0846, 0.8606], ["Be", 0.1211, 0.9134, 0.8436], ["O", 0.9603, 0.4932, 0.7599], ["Be", 0.1697, 0.2345, 0.8749], ["O", 0.6059, 0.1285, 0.9243], ["O", 0.6408, 0.6126, 0.7089], ["Be", 0.8191, 0.4301, 0.7456], ["Be", 0.3611, 0.0367, 0.7371], ["Ti", 0.7556, 0.1613, 0.8887], ["O", 0.9694, 0.8855, 0.826], ["Be", 0.519, 0.3143, 0.6748], ["O", 0.4626, 0.241, 0.895], ["O", 0.1731, 0.8326, 0.6713], ["N", 0.958, 0.5963, 0.8993], ["O", 0.1911, 0.9327, 0.8124], ["Be", 0.5834, 0.7547, 0.841], ["O", 0.1171, 0.8002, 0.8671], ["Be", 0.963, 0.3858, 0.7847], ["O", 0.4276, 0.6327, 0.8351], ["O", 0.0002, 0.1544, 0.7196], ["Be", 0.4829, 0.0955, 0.6891], ["Be", 0.3753, 0.4658, 0.8429], ["Be", 0.719, 0.6372, 0.8927], ["O", 0.1267, 0.3213, 0.958], ["O", 0.7244, 0.0442, 0.7181], ["O", 0.8972, 0.4343, 0.8143], ["Be", 0.0069, 0.7572, 0.8956], ["Be", 0.6879, 0.956, 0.7494], ["Ti", 0.2773, 0.6322, 0.7202], ["Be", 0.4904, 0.6527, 0.7547], ["Be", 0.1758, 0.854, 0.7422], ["O", 0.8795, 0.2235, 0.7796], ["O", 0.8484, 0.6786, 0.6737], ["Be", 0.647, 0.5653, 0.7827], ["Be", 0.8927, 0.7824, 0.7506], ["O", 0.3428, 0.6374, 0.7601], ["Be", 0.6831, 0.5098, 0.8434], ["Be", 0.686, 0.8729, 0.8999], ["O", 0.6105, 0.7701, 0.9621], ["Be", 0.6856, 0.7715, 0.7129], ["O", 0.6785, 0.4928, 0.9096], ["N", 0.1666, 0.7068, 0.7247], ["O", 0.0508, 0.1501, 0.8049], ["Be", 0.0343, 0.4028, 0.6877], ["O", 0.7684, 0.7052, 0.7718], ["Be", 0.1636, 0.3049, 0.7958], ["Be", 0.467, 0.3418, 0.8232], ["O", 0.2398, 0.3868, 0.8652], ["O", 0.3008, 0.6769, 0.6775], ["O", 0.8425, 0.7405, 0.9601], ["O", 0.6727, 0.3341, 0.9595], ["Be", 0.2622, 0.858, 0.8835], ["Be", 0.9763, 0.0137, 0.7085], ["O", 0.1121, 0.4454, 0.722], ["Be", 0.5282, 0.0908, 0.8344], ["Be", 0.9169, 0.1096, 0.7854], ["Be", 0.7537, 0.5782, 0.6997], ["O", 0.4489, 0.1977, 0.84], ["O", 0.2247, 0.9861, 0.7205], ["Ti", 0.3356, 0.7394, 0.8331], ["Be", 0.151, 0.6917, 0.6854], ["O", 0.0361, 0.5095, 0.9566], ["Be", 0.8032, 0.3828, 0.6909], ["O", 0.8586, 0.2428, 0.8578], ["O", 0.5928, 0.792, 0.7384], ["O", 0.6705, 0.2109, 0.8164], ["Be", 0.7421, 0.2525, 0.9417], ["Be", 0.7994, 0.3239, 0.8393], ["Be", 0.3346, 0.15, 0.8652], ["Be", 0.0525, 0.8556, 0.7955], ["O", 0.0895, 0.1669, 0.9053], ["N", 0.1945, 0.6865, 0.8039], ["O", 0.4398, 0.9479, 0.9629], ["N", 0.437, 0.9237, 0.817], ["O", 0.3364, 0.936, 0.7639], ["N", 0.0347, 0.9775, 0.6778], ["Be", 0.4754, 0.7383, 0.9432], ["O", 0.5117, 0.4704, 0.958], ["Be", 0.0798, 0.0264, 0.8937], ["Be", 0.5498, 0.3237, 0.8664], ["O", 0.4809, 0.4283, 0.6708], ["Be", 0.7191, 0.3625, 0.7983], ["Be", 0.8011, 0.4603, 0.8943], ["O", 0.6668, 0.8465, 0.6784], ["Be", 0.8176, 0.7787, 0.8365], ["O", 0.5385, 0.0073, 0.6741], ["O", 0.8054, 0.966, 0.773], ["O", 0.5145, 0.4416, 0.8529], ["Be", 0.4934, 0.5157, 0.6989], ["Be", 0.0417, 0.649, 0.7534], ["Be", 0.0712, 0.5292, 0.8207], ["O", 0.8665, 0.85, 0.7196], ["Ti", 0.1829, 0.3325, 0.7201], ["O", 0.8282, 0.3365, 0.9124], ["N", 0.3262, 0.9823, 0.9068], ["O", 0.7177, 0.3923, 0.8612], ["O", 0.3264, 0.6312, 0.9558], ["O", 0.6979, 0.7783, 0.819], ["O", 0.532, 0.8578, 0.9179], ["O", 0.7724, 0.6589, 0.8592], ["O", 0.1215, 0.4668, 0.91], ["Be", 0.868, 0.1694, 0.7123], ["Be", 0.2708, 0.8655, 0.7988], ["O", 0.8722, 0.2883, 0.6927], ["O", 0.9854, 0.0188, 0.9589], ["Be", 0.6162, 0.1629, 0.7461], ["O", 0.8114, 0.0473, 0.9074], ["O", 0.0114, 0.8858, 0.9104], ["O", 0.8307, 0.1855, 0.9588], ["O", 0.1243, 0.432, 0.7967], ["Ti", 0.9827, 0.1611, 0.9383], ["Be", 0.9864, 0.8659, 0.9459], ["O", 0.3393, 0.3623, 0.8108], ["Be", 0.0585, 0.6275, 0.8714], ["O", 0.1226, 0.5509, 0.8547], ["Be", 0.5366, 0.9783, 0.9355], ["Be", 0.9145, 0.8229, 0.6877], ["O", 0.3712, 0.1774, 0.958], ["O", 0.3588, 0.4888, 0.713], ["Be", 0.1645, 0.9511, 0.6887], ["Ti", 0.3065, 0.9933, 0.9459], ["O", 0.563, 0.066, 0.8711], ["O", 0.4033, 0.1593, 0.6712], ["O", 0.0263, 0.5325, 0.6728], ["O", 0.796, 0.4809, 0.7153], ["O", 0.613, 0.0442, 0.7672], ["O", 0.1296, 0.8726, 0.9614], ["O", 0.7, 0.305, 0.7632], ["O", 0.706, 0.748, 0.9106], ["Be", 0.1683, 0.4938, 0.9438], ["Be", 0.7147, 0.7387, 0.9447], ["Be", 0.4904, 0.1087, 0.8987], ["Be", 0.7262, 0.169, 0.7876], ["Be", 0.2247, 0.5827, 0.7839], ["O", 0.231, 0.3187, 0.7601], ["O", 0.508, 0.5341, 0.7686], ["O", 0.348, 0.7945, 0.8738], ["O", 0.62, 0.8555, 0.8675], ["Be", 0.0664, 0.0588, 0.8281], ["N", 0.0328, 0.7899, 0.7623], ["Be", 0.3706, 0.4097, 0.7772], ["O", 0.6699, 0.3399, 0.6704], ["O", 0.645, 0.453, 0.8064], ["Be", 0.5068, 0.8845, 0.8811]]}, "definitions": "The barrier for holes is the channel's valence edge less the insulator's, and that for electrons is the insulator's conduction edge less the channel's. By our own rule, the glass's valence edge passes over one filled level for every 20 anions, which in oxides usually puts it 0.2 to 0.7 eV under the highest, and with nitrogen can put it further. Its conduction edge passes over up to as many empty levels that are spread over fewer than ten atoms.", "run_times": ["r²SCAN and HSE06 on the channel's crystal (4 atoms): 11 s on 16 vCPUs (Intel Xeon).", "melt, quench and vibrations of the glass with PET-MAD, 6 runs (145 atoms): 2,854 to 3,184 s each on 4 vCPUs (AMD EPYC).", "r²SCAN relaxation of the glass in the DFT code, 6 runs (145 atoms): 162 to 1,066 s each on 16 vCPUs (Intel Xeon).", "levels of the glass in the DFT code, once with HSE06 and twice with dielectric-dependent PBE0, 6 runs (145 atoms): 240 to 420 s each on 16 vCPUs (Intel Xeon).", "melt and quench of the insulator on the channel with PET-MAD, 10 runs (320 atoms): 1,504 to 1,924 s each on 16 vCPUs (AMD EPYC).", "r²SCAN relaxation of the stack in the DFT code, 10 runs (410 atoms): 298 to 1,055 s each on 16 vCPUs (Intel Xeon)."]}